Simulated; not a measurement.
{"material": "amorphous La₃₉Al₃₁Hf₃₀ oxide", "family": "amorphous high-κ oxides", "design": {"base": "La", "second": "Hf", "second_percent": 30, "third": "Al", "third_percent": 31, "fourth": null, "fourth_percent": 0, "nitrogen": 0}, "nominal_atomic_percent": {"Al": 11.7, "Hf": 11.32, "La": 14.72, "O": 62.26}, "method": "One cell of this glass, which learned potentials quenched from the melt and DFT then relaxed. One cell's values scatter about the glass's. Springs kept the hot anions from pairing. So fast a quench leaves more disorder than a real glass has, and the composition may really crystallise or unmix. VASP then calculated the cells in r²SCAN+rVV10 at one k-point, without spin. A cell counts as relaxed if no force is over 0.15 eV/Å. A learned potential proposes how the ions follow a strain or a field, and directions in which it slides are pinned. That can leave one cell's modulus a fifth too high. The moduli are Voigt's averages, an upper bound. Neighbours are counted within 1.32 times the cation's usual distance to its three nearest anions, and their means are over the cations. The mean bond length averages each kind of bond's median. The formation energy is from the elements' crystals and molecules, whose runs had their own cutoff and k-meshes, with no correction. The electrons' responses are plain r²SCAN's. The spectrum is of independent electrons on a finer mesh, with the empty bands raised by HSE06's shift. Tauc's line is fitted where α is 30,000 to 200,000 per cm, and no gap is given where it ends well below the cells' lowest transitions. The index is at 633 nm, from ε∞ in a finite field, with that spectrum's dispersion.", "check_against_measurements": {"summary": "Against measurements on dense films and bulk glasses of oxides and oxynitrides, this method's mean error, and its root-mean-square error in a change, were: density 1% low and 5% (45 cases); Young's modulus 18% low and 21% (29 cases); index 1% high and 3% (34 cases); dielectric constant κ 3% low and 37% (76 cases); Tauc gap 13% low and 23% (31 cases, and 1 with no value). Over amorphous materials of all sorts, they were 1% high and 2% for 50 bond lengths, and 1% high and 13% for 53 coordination numbers. No formation energy or thermal conductivity was compared.", "properties": {"density": {"bar": "met", "least_change_taken_as_resolved": "12%"}, "Young's modulus": {"bar": "missed, with an error in a change of 21% (23% among films), against a bar of 11% and 64% for predicting no change", "least_change_taken_as_resolved": "26%"}, "refractive index": {"bar": "missed, with an error in a change of 4.1% among films, against a bar of 3.5% and 19% for predicting no change", "least_change_taken_as_resolved": "7%"}, "dielectric constant κ": {"bar": "missed, with an error in a change of 37% (45% among films), against a bar of 15% and 90% for predicting no change", "least_change_taken_as_resolved": "57%"}, "Tauc gap": {"bar": "missed, with an error in a change of 23%, against a bar of 9% and 39% for predicting no change", "least_change_taken_as_resolved": "26%"}, "mean bond length": {"bar": "missed, with an error in a change of 2.7% among films, against a bar of 2% and 22% for predicting no change", "least_change_taken_as_resolved": "4%"}, "mean coordination number": {"bar": "missed, with an error in a change of 13% (15% among films), against a bar of 10% and 69% for predicting no change", "least_change_taken_as_resolved": "17%"}}}, "known_limit": "In the comparison with measurements, five of nine films with much La or Zr had a calculated κ of 1.6 to 1.8 times the measured one, though two of LaLuO₃ had a third too little. So a rise in κ that comes from adding either may not be real.", "atoms_in_the_cell": {"Al": 11, "Hf": 12, "La": 15, "O": 63}, "density_g_per_cm3": 6.688, "youngs_modulus_gpa": 132.535, "mean_coordination": 6.105, "mean_bond_length_angstrom": 2.236, "formation_energy_ev_per_atom": -3.661, "static_dielectric_constant": 17.231, "refractive_index": 1.981, "tauc_gap_ev": 5.719, "bulk_modulus_gpa": 116.913, "shear_modulus_gpa": 50.545, "electronic_dielectric_constant": 3.825, "hse06_gap_between_levels_at_gamma_ev": 5.514, "failures": [], "structure_from_the_learned_potential": {"cubic_cell_side_angstrom": 11.127, "positions_angstrom": {"Al": [[3.075, 9.578, 9.811], [9.321, 3.787, 4.022], [5.884, 1.88, 8.571], [8.068, 1.762, 2.078], [4.118, 2.643, 6.439], [1.097, 3.869, 10.398], [4.288, 3.274, 11.011], [9.877, 1.54, 10.631], [7.304, 6.126, 3.221], [2.059, 7.124, 10.58], [2.004, 5.22, 1.884]], "Hf": [[2.056, 5.219, 7.762], [7.646, 7.894, 11.127], [0.066, 9.582, 10.345], [4.863, 6.877, 0.889], [10.731, 10.955, 5.954], [1.861, 8.522, 7.095], [8.789, 8.154, 5.234], [0.327, 6.371, 5.019], [4.563, 10.452, 6.559], [1.669, 3.424, 4.311], [2.465, 0.32, 4.355], [6.814, 4.437, 6.353]], "La": [[7.334, 1.147, 5.265], [9.755, 10.336, 2.565], [9.567, 2.956, 7.641], [8.251, 10.287, 8.389], [9.594, 6.739, 8.268], [5.501, 9.442, 3.394], [7.307, 4.416, 10.626], [5.436, 7.609, 8.342], [5.253, 3.337, 2.846], [5.967, 11.079, 0.275], [4.093, 6.446, 5.069], [10.173, 6.424, 1.533], [2.187, 0.956, 0.847], [1.884, 1.6, 8.355], [1.797, 8.451, 2.622]], "O": [[6.884, 2.636, 7.377], [1.862, 7.827, 5.126], [1.688, 10.808, 9.738], [10.454, 7.904, 3.876], [4.567, 0.269, 4.774], [9.077, 0.813, 6.747], [0.73, 4.595, 0.871], [9.015, 0.9, 0.905], [8.083, 4.955, 7.933], [3.115, 10.35, 2.811], [6.222, 5.191, 4.213], [9.49, 8.608, 9.767], [8.954, 8.535, 1.393], [2.039, 5.038, 5.584], [2.345, 10.477, 6.223], [3.184, 6.904, 7.468], [8.824, 5.206, 3.111], [1.059, 6.134, 3.062], [0.459, 10.308, 1.098], [4.781, 4.717, 0.8], [8.855, 6.212, 10.685], [8.947, 2.81, 9.854], [6.504, 10.666, 6.697], [1.509, 8.397, 9.252], [4.42, 1.97, 1.106], [3.7, 7.965, 10.468], [2.798, 6.497, 1.037], [4.425, 1.297, 7.598], [6.09, 6.586, 10.295], [0.55, 10.645, 4.177], [0.69, 7.817, 0.43], [0.404, 1.523, 6.649], [3.721, 9.461, 8.166], [5.392, 3.11, 5.378], [7.325, 7.74, 4.004], [5.601, 5.924, 6.787], [10.957, 4.17, 4.532], [6.708, 0.644, 9.419], [0.632, 6.647, 7.141], [4.749, 8.678, 5.616], [1.659, 1.772, 3.141], [6.798, 9.114, 9.786], [5.463, 3.08, 9.758], [1.828, 5.585, 9.764], [9.035, 10.172, 4.878], [0.626, 3.784, 8.552], [9.12, 2.143, 3.417], [3.348, 3.716, 7.574], [3.871, 10.661, 10.943], [4.277, 7.509, 2.881], [7.15, 3.105, 1.523], [10.121, 0.09, 9.649], [9.583, 6.386, 5.8], [2.681, 3.002, 10.426], [8.088, 8.184, 7.13], [6.864, 6.353, 1.551], [2.76, 2.167, 5.435], [2.953, 4.238, 3.001], [0.371, 2.196, 10.753], [6.995, 0.477, 2.762], [8.405, 3.548, 5.477], [5.976, 8.745, 1.129], [11.025, 9.342, 7.045]]}}, "structure_relaxed_by_dft": {"cubic_cell_side_angstrom": 11.114, "positions_angstrom": {"Al": [[3.069, 9.563, 9.792], [9.319, 3.771, 4.01], [5.88, 1.878, 8.563], [8.061, 1.755, 2.073], [4.123, 2.644, 6.438], [1.093, 3.866, 10.384], [4.281, 3.281, 10.991], [9.86, 1.537, 10.611], [7.299, 6.117, 3.206], [2.049, 7.115, 10.578], [2.014, 5.212, 1.899]], "Hf": [[2.057, 5.217, 7.757], [7.641, 7.882, 0.002], [0.063, 9.571, 10.332], [4.846, 6.88, 0.886], [10.713, 10.932, 5.941], [1.86, 8.505, 7.083], [8.781, 8.141, 5.228], [0.316, 6.351, 5.015], [4.55, 10.448, 6.55], [1.671, 3.418, 4.333], [2.468, 0.33, 4.355], [6.809, 4.436, 6.331]], "La": [[7.321, 1.139, 5.262], [9.737, 10.327, 2.564], [9.549, 2.952, 7.618], [8.244, 10.272, 8.385], [9.587, 6.735, 8.259], [5.485, 9.422, 3.398], [7.295, 4.416, 10.607], [5.449, 7.609, 8.313], [5.242, 3.335, 2.844], [5.951, 11.067, 0.275], [4.088, 6.43, 5.066], [10.175, 6.393, 1.52], [2.176, 0.956, 0.838], [1.882, 1.6, 8.331], [1.777, 8.453, 2.661]], "O": [[6.866, 2.633, 7.355], [1.861, 7.813, 5.121], [1.684, 10.792, 9.707], [10.455, 7.906, 3.886], [4.572, 0.289, 4.771], [9.067, 0.804, 6.747], [0.74, 4.577, 0.885], [8.987, 0.884, 0.889], [8.074, 4.952, 7.918], [3.123, 10.327, 2.825], [6.221, 5.19, 4.21], [9.475, 8.594, 9.749], [8.958, 8.525, 1.388], [2.026, 5.029, 5.594], [2.339, 10.462, 6.223], [3.182, 6.899, 7.466], [8.826, 5.2, 3.109], [1.05, 6.115, 3.065], [0.452, 10.313, 1.093], [4.765, 4.722, 0.791], [8.867, 6.196, 10.676], [8.933, 2.811, 9.836], [6.493, 10.651, 6.698], [1.506, 8.379, 9.245], [4.41, 1.979, 1.102], [3.692, 7.954, 10.46], [2.786, 6.491, 1.041], [4.421, 1.296, 7.598], [6.096, 6.588, 10.269], [0.554, 10.643, 4.161], [0.686, 7.819, 0.435], [0.403, 1.525, 6.606], [3.725, 9.453, 8.155], [5.384, 3.106, 5.356], [7.327, 7.73, 3.986], [5.594, 5.921, 6.774], [10.942, 4.162, 4.547], [6.706, 0.649, 9.417], [0.625, 6.633, 7.132], [4.737, 8.665, 5.618], [1.711, 1.785, 3.13], [6.785, 9.119, 9.792], [5.456, 3.087, 9.738], [1.791, 5.58, 9.762], [9.014, 10.162, 4.874], [0.623, 3.777, 8.53], [9.133, 2.126, 3.397], [3.368, 3.735, 7.564], [3.846, 10.637, 10.944], [4.274, 7.484, 2.876], [7.149, 3.104, 1.524], [10.116, 0.098, 9.622], [9.552, 6.361, 5.784], [2.677, 2.999, 10.399], [8.066, 8.169, 7.121], [6.857, 6.338, 1.536], [2.75, 2.16, 5.464], [2.971, 4.265, 3.044], [0.368, 2.194, 10.737], [6.989, 0.47, 2.758], [8.384, 3.521, 5.45], [5.974, 8.735, 1.139], [11.002, 9.318, 7.036]]}}, "run_times": ["melt and quench on the learned potential PET-MAD-S 1.6 (with VASP's single points, to correct its pressure), 6 runs (98 to 101 atoms): 5,148 to 9,460 s each on 4 vCPUs (AMD EPYC).", "r²SCAN+rVV10 relaxation in VASP, 6 runs (98 to 101 atoms): 529 to 2,645 s each on 16 vCPUs (AMD EPYC).", "r²SCAN response to a field in VASP, 4 runs (98 to 101 atoms): 1,614 to 2,492 s each on 16 vCPUs (AMD EPYC, Intel Xeon).", "r²SCAN+rVV10 force constants in VASP, 4 runs (98 to 101 atoms): 1,047 to 2,842 s each on 16 vCPUs (AMD EPYC, Intel Xeon).", "r²SCAN+rVV10 elastic constants in VASP, 6 runs (98 to 101 atoms): 1,766 to 3,369 s each on 16 vCPUs (AMD EPYC).", "HSE06 levels in VASP, 4 runs (98 to 101 atoms): 410 to 474 s each on 16 vCPUs (AMD EPYC).", "r²SCAN optical spectrum in VASP, 4 runs (98 to 101 atoms): 899 to 1,871 s each on 16 vCPUs (AMD EPYC)."]}